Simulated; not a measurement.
{"material": "amorphous Ta₉₁W₉ oxide", "family": "optical oxide films and glasses", "design": {"base": "Ta", "second": "W", "second_percent": 9, "third": null, "third_percent": 0, "fourth": null, "fourth_percent": 0}, "nominal_atomic_percent": {"O": 71.79, "Ta": 25.67, "W": 2.54}, "method": "One cell of this glass, which learned potentials quenched from the melt and DFT then relaxed. One cell's values scatter about the glass's. Springs kept the hot anions from pairing. So fast a quench leaves more disorder than a real glass has, and the composition may really crystallise or unmix. VASP then calculated the cells in r²SCAN+rVV10 at one k-point, without spin. A cell counts as relaxed if no force is over 0.15 eV/Å. A learned potential proposes how the ions follow a strain or a field, and directions in which it slides are pinned. That can leave one cell's modulus a fifth too high. The moduli are Voigt's averages, an upper bound. Neighbours are counted within 1.32 times the cation's usual distance to its three nearest anions, and their means are over the cations. The mean bond length averages each kind of bond's median. The formation energy is from the elements' crystals and molecules, whose runs had their own cutoff and k-meshes, with no correction. The electrons' responses are plain r²SCAN's. The spectrum is of independent electrons on a finer mesh, with the empty bands raised by HSE06's shift. Tauc's line is fitted where α is 30,000 to 200,000 per cm, and no gap is given where it ends well below the cells' lowest transitions. The index is at 633 nm, from ε∞ in a finite field, with that spectrum's dispersion.", "check_against_measurements": {"summary": "Against measurements on dense films and bulk glasses of oxides and oxynitrides, this method's mean error, and its root-mean-square error in a change, were: density 1% low and 5% (45 cases); Young's modulus 18% low and 21% (29 cases); index 1% high and 3% (34 cases); dielectric constant κ 3% low and 37% (76 cases); Tauc gap 13% low and 23% (31 cases, and 1 with no value). Over amorphous materials of all sorts, they were 1% high and 2% for 50 bond lengths, and 1% high and 13% for 53 coordination numbers. No formation energy or thermal conductivity was compared.", "properties": {"density": {"bar": "met", "least_change_taken_as_resolved": "12%"}, "Young's modulus": {"bar": "missed, with an error in a change of 21% (23% among films), against a bar of 11% and 64% for predicting no change", "least_change_taken_as_resolved": "26%"}, "refractive index": {"bar": "missed, with an error in a change of 4.1% among films, against a bar of 3.5% and 19% for predicting no change", "least_change_taken_as_resolved": "7%"}, "dielectric constant κ": {"bar": "missed, with an error in a change of 37% (45% among films), against a bar of 15% and 90% for predicting no change", "least_change_taken_as_resolved": "57%"}, "Tauc gap": {"bar": "missed, with an error in a change of 23%, against a bar of 9% and 39% for predicting no change", "least_change_taken_as_resolved": "26%"}, "mean bond length": {"bar": "missed, with an error in a change of 2.7% among films, against a bar of 2% and 22% for predicting no change", "least_change_taken_as_resolved": "4%"}, "mean coordination number": {"bar": "missed, with an error in a change of 13% (15% among films), against a bar of 10% and 69% for predicting no change", "least_change_taken_as_resolved": "17%"}}}, "atoms_in_the_cell": {"O": 74, "Ta": 26, "W": 3}, "density_g_per_cm3": 6.871, "youngs_modulus_gpa": 77.745, "mean_coordination": 5.586, "mean_bond_length_angstrom": 1.942, "formation_energy_ev_per_atom": -2.928, "static_dielectric_constant": 16.413, "refractive_index": 2.048, "tauc_gap_ev": 4.39, "bulk_modulus_gpa": 70.787, "shear_modulus_gpa": 29.517, "electronic_dielectric_constant": 4.013, "hse06_gap_between_levels_at_gamma_ev": 4.423, "failures": [], "structure_from_the_learned_potential": {"cubic_cell_side_angstrom": 11.674, "positions_angstrom": {"O": [[3.57, 6.783, 7.087], [2.32, 1.884, 3.37], [2.897, 6.187, 4.799], [7.314, 8.696, 8.451], [8.099, 2.529, 1.052], [4.813, 8.026, 4.606], [9.017, 9.017, 6.193], [8.174, 11.021, 9.005], [10.56, 2.209, 2.398], [8.1, 6.302, 8.661], [3.039, 7.091, 11.015], [0.27, 6.188, 0.627], [2.286, 1.687, 0.811], [0.946, 7.598, 7.454], [9.85, 3.748, 6.989], [11.417, 9.154, 4.736], [7.208, 2.469, 5.647], [11.219, 5.182, 9.652], [4.857, 2.742, 3.496], [7.441, 8.675, 3.947], [1.427, 0.464, 10.524], [9.435, 0.811, 10.635], [5.092, 5.392, 4.043], [9.032, 11.407, 1.394], [4.902, 6.331, 1.584], [0.28, 4.915, 7.262], [4.507, 8.89, 0.531], [4.572, 2.449, 6.001], [7.278, 3.909, 3.479], [0.174, 3.302, 4.975], [2.651, 4.339, 6.868], [4.751, 3.315, 0.554], [1.017, 2.887, 8.922], [2.958, 4.343, 2.33], [0.511, 7.863, 10.266], [4.515, 3.249, 8.748], [9.491, 3.518, 10.071], [2.358, 7.198, 2.025], [1.306, 9.462, 0.444], [6.662, 7.47, 10.971], [6.989, 0.869, 10.752], [2.909, 3.636, 10.658], [6.651, 3.456, 10.337], [5.631, 4.77, 6.334], [9.25, 10.92, 4.192], [3.553, 11.101, 11.295], [6.782, 0.312, 7.035], [9.458, 6.288, 6.12], [6.529, 10.578, 0.535], [5.152, 10.011, 2.935], [0.112, 3.364, 11.559], [5.917, 9.655, 6.355], [0.058, 11.58, 1.751], [8.716, 9.317, 10.965], [9.579, 4.558, 1.277], [2.876, 10.922, 2.062], [4.851, 10.545, 8.927], [6.638, 11.305, 4.534], [6.652, 7.104, 6.292], [1.88, 9.891, 8.821], [11.01, 10.445, 9.635], [11.153, 10.39, 7.233], [4.836, 0.928, 1.62], [10.573, 1.65, 8.478], [9.805, 4.508, 3.974], [3.164, 1.067, 8.528], [9.393, 6.521, 11.128], [0.411, 6.098, 5.117], [9.327, 0.172, 6.573], [8.697, 1.601, 3.752], [4.929, 5.583, 10.348], [9.914, 8.112, 8.628], [11.46, 0.336, 4.446], [1.958, 1.556, 6.288]], "Ta": [[7.866, 0.728, 5.41], [5.896, 3.592, 4.833], [4.906, 7.201, 11.649], [1.484, 2.463, 10.741], [1.634, 11.333, 0.798], [4.767, 10.745, 1.232], [3.734, 2.428, 2.034], [3.486, 5.953, 2.958], [1.704, 6.089, 6.529], [10.908, 3.631, 8.555], [1.047, 1.743, 4.701], [8.164, 2.361, 10.918], [10.68, 4.881, 5.608], [8.296, 7.359, 7.116], [4.867, 6.439, 5.801], [0.079, 8.785, 8.744], [8.933, 3.404, 2.701], [3.051, 11.153, 9.442], [8.182, 11.079, 11.386], [8.364, 7.641, 10.078], [6.49, 10.419, 8.001], [1.529, 7.6, 0.288], [9.976, 11.594, 8.572], [10.147, 0.439, 2.787], [3.308, 2.65, 7.264], [10.667, 5.084, 11.481]], "W": [[4.852, 3.833, 10.442], [10.29, 10.124, 5.557], [6.023, 9.452, 4.45]]}}, "structure_relaxed_by_dft": {"cubic_cell_side_angstrom": 11.589, "positions_angstrom": {"O": [[3.531, 6.767, 7.095], [2.283, 1.858, 3.321], [2.879, 6.201, 4.791], [7.227, 8.609, 8.44], [7.992, 2.429, 1.05], [4.777, 7.931, 4.515], [8.958, 9.027, 6.218], [8.146, 10.908, 8.941], [10.487, 2.172, 2.432], [8.055, 6.22, 8.595], [2.964, 6.958, 10.945], [0.269, 6.077, 0.681], [2.289, 1.672, 0.775], [0.9, 7.603, 7.343], [9.777, 3.735, 6.921], [11.313, 9.041, 4.686], [7.19, 2.463, 5.658], [11.187, 5.193, 9.569], [4.808, 2.715, 3.496], [7.453, 8.594, 3.987], [1.358, 0.424, 10.438], [9.399, 0.827, 10.504], [5.047, 5.321, 4.075], [8.955, 11.309, 1.35], [4.92, 6.329, 1.621], [0.283, 4.926, 7.193], [4.388, 8.851, 0.466], [4.534, 2.39, 5.993], [7.195, 3.878, 3.467], [0.167, 3.256, 4.95], [2.643, 4.324, 6.74], [4.762, 3.334, 0.554], [1.14, 2.938, 8.765], [2.957, 4.352, 2.315], [0.462, 7.771, 10.21], [4.478, 3.235, 8.672], [9.451, 3.529, 9.976], [2.336, 7.198, 2.051], [1.284, 9.397, 0.426], [6.604, 7.423, 10.933], [6.943, 0.902, 10.563], [2.911, 3.623, 10.603], [6.646, 3.516, 10.241], [5.603, 4.73, 6.368], [9.113, 10.827, 4.193], [3.517, 11.082, 11.225], [6.723, 0.296, 7.01], [9.39, 6.271, 6.021], [6.459, 10.501, 0.398], [5.224, 9.856, 2.838], [0.111, 3.282, 11.405], [5.844, 9.56, 6.334], [0.056, 11.477, 1.803], [8.709, 9.23, 10.884], [9.453, 4.465, 1.214], [2.87, 10.812, 2.074], [4.791, 10.438, 8.905], [6.529, 11.225, 4.519], [6.606, 7.08, 6.257], [1.85, 9.768, 8.77], [10.923, 10.352, 9.589], [11.133, 10.355, 7.186], [4.824, 0.933, 1.617], [10.623, 1.669, 8.421], [9.728, 4.478, 3.897], [3.114, 1.077, 8.52], [9.333, 6.462, 11.062], [0.417, 6.068, 5.021], [9.278, 0.22, 6.557], [8.572, 1.559, 3.701], [4.895, 5.598, 10.215], [9.812, 8.044, 8.536], [11.329, 0.251, 4.477], [1.923, 1.491, 6.232]], "Ta": [[7.79, 0.711, 5.395], [5.839, 3.554, 4.853], [4.839, 7.152, 11.569], [1.503, 2.414, 10.602], [1.615, 11.245, 0.812], [4.734, 10.675, 1.212], [3.709, 2.447, 2.013], [3.485, 5.972, 2.956], [1.699, 6.09, 6.465], [10.883, 3.652, 8.458], [1.01, 1.685, 4.647], [8.108, 2.374, 10.815], [10.608, 4.855, 5.511], [8.271, 7.319, 7.074], [4.84, 6.392, 5.805], [0.063, 8.719, 8.693], [8.82, 3.344, 2.666], [2.999, 11.054, 9.391], [8.131, 10.989, 11.231], [8.28, 7.566, 10.017], [6.42, 10.315, 7.975], [1.48, 7.516, 0.306], [9.94, 11.552, 8.526], [10.026, 0.394, 2.779], [3.226, 2.631, 7.222], [10.578, 5.015, 11.381]], "W": [[4.834, 3.844, 10.349], [10.26, 10.087, 5.524], [6.001, 9.356, 4.427]]}}, "run_times": ["melt and quench on the learned potential PET-MAD-S 1.6 (with VASP's single points, to correct its pressure), 6 runs (99 to 103 atoms): 4,504 to 9,503 s each on 4 vCPUs (AMD EPYC, Intel Xeon).", "r²SCAN+rVV10 relaxation in VASP, 6 runs (99 to 103 atoms): 694 to 1,846 s each on 16 vCPUs (AMD EPYC).", "r²SCAN response to a field in VASP, 4 runs (99 to 103 atoms): 3,461 to 5,263 s each on 16 vCPUs (AMD EPYC).", "r²SCAN+rVV10 force constants in VASP, 4 runs (99 to 103 atoms): 718 to 1,386 s each on 16 vCPUs (AMD EPYC).", "r²SCAN+rVV10 elastic constants in VASP, 6 runs (99 to 103 atoms): 1,139 to 4,936 s each on 16 vCPUs (AMD EPYC, Intel Xeon).", "HSE06 levels in VASP, 4 runs (99 to 103 atoms): 262 to 632 s each on 16 vCPUs (AMD EPYC, Intel Xeon).", "r²SCAN optical spectrum in VASP, 4 runs (99 to 103 atoms): 695 to 1,998 s each on 16 vCPUs (AMD EPYC).", "r²SCAN response to a field in VASP (again, by damped steps, as the Born charges had missed their sum rule), 2 runs (99 to 103 atoms): 3,632 to 6,047 s each on 16 vCPUs (AMD EPYC, Intel Xeon)."]}